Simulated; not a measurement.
{"film": "amorphous In–Sb oxide (In:Sb = 5:1)", "defect": "one added H", "series": "Added H atoms in amorphous In–Sb oxide (In:Sb = 5:1), from site to site", "method": "Plane-wave PAW DFT in our DFT code, at the one k-point (¼, ¼, ¼) and at the film's own fixed lattice. r²SCAN found the structures, with the middle of a smooth cutoff at 330 eV in the searches and then at 540 eV. HSE06, DD-PBE0 and HISS are single points at those structures, at 510 eV. DD-PBE0 has 1/ε∞ = 0.25 of exact exchange, by the film's calculated ε∞, and HISS is a double range-separated hybrid. An even number of electrons was relaxed without spin, and then tested for a lower magnetic state in r²SCAN, but in the hybrids only at saddles with a narrow gap. \"HSE06, relaxed\" is no single point, but has each structure converged again in HSE06. At each charge DFT relaxed starting structures about the site, and for a full shell that stayed there a learned potential proposed more. The lowest form at the site was taken, which needn't be the lowest in the cell. Where hops were searched, it then settled, step by step, into any lower minimum that it reaches with its electrons kept, either over less than 0.2 eV or, if that minimum is no hop away, by a way no higher than its lowest hop. Values are for the settled form unless they say otherwise. H was searched throughout one sphere, of radius 3.5 Å about an O, so its forms lie at different places. At +1 it's a hydroxyl. At −1 it was searched as H⁻ on metal, and separately as a hydroxyl beside two electrons that metals trap within 4.2 Å of the H, and a level takes the lower of those in each method unless it says otherwise. That second search mostly began by drawing two metals together as the O between them made way, or by making room for a lone pair on any Sn, Sb or Ge. It had no learned potential, hops or settling, so how fast its form arises is unknown, and charge 0 wasn't started from it. A formation energy has the Fermi level at the conduction edge, counts O from ½O₂ and H from ½H₂ at rest, and has Kumagai and Oba's correction for a charge's images. A level (q/q′) is the Fermi level at which those charges tie. Levels are counted from the same method's conduction edge in the perfect cell, with its atoms at rest, so a negative one is in the gap and a positive one in the band. That edge is at Γ, from a 2×2×2 mesh. Electrons that spread over more than a quarter of the atoms are the band's, and give no value. Atoms' shares and charges, lengths and harmonic wavenumbers are r²SCAN's. A free energy adds the ideal gas and three modes for each atom that comes or goes, and no other change in the film's vibrations or edges. To see whether the glass itself had relaxed, each full shell's form was undone, with any missing O put back in the best of up to 25 holes. A form one hop away wasn't, and may include such a gain. It's the end of one of the lowest few hops, and others may end lower. A metal counts as bonded to O and to H within 2.65 and 2.45 Å for In and 2.55 and 2.25 Å for Sb. A bond to O is broken or made if it passes that by 0.15 Å on both sides. Coordinates are in Å from the O, the vacant site, the H or the middle of two H.", "film's_making": "The film is modelled by 6 cubic and periodic cells of 160 atoms, with no surface and no hydrogen of their own. They're fully oxidised (In at +3, Sb at +5), so no cation dopes them, and they have no carriers. A learned potential cooled each from a melt, at 30 K/ps from 1,900 to 700 K, at no pressure. Its cations began mixed at random, and cells so small can't show whether they would separate. 4 more of this film's cells were dropped for an O–O bond. r²SCAN relaxed the cells to zero pressure, though a cube keeps a shear stress, mostly of 1 to 2 GPa, and aged them: it put a vacancy (neutral, and +2) or a proton at each O, or a hydride beside each metal atom, relaxed, undid that and relaxed again, and kept forms that were over 0.04 eV lower with no O–O or metal–metal bond. A wider search can still find lower ones. A sputtered or ALD film isn't made so, and its structure may differ.", "known_errors": "A random sample of defects was repeated, across some tens of amorphous oxides of In or Sn with various other cations. At the same structures, 34 r²SCAN levels differed in VASP by 0.03 eV, and 70 formation energies by 0.05 (root mean squares; 2 and 4% of the gap). From each method's conduction edge, 136 levels lay on average 0.53 eV higher in r²SCAN than in the RPA with G₀W₀'s edge, and 0.38 higher in HSE06 (20 and 14% of G₀W₀'s gap). DD-PBE0's and HISS's differed from the RPA's by 2 and 4% of it (root mean squares), though their gaps are 19 and 23% wider. None of those was a one-electron level, or that of a hydroxyl's own search. At 16 sites in ten oxides with other cations than In, Ga and Zn, about 50% more starts were added to r²SCAN's search for a hydroxyl at −1. Fourteen kept their energy within 0.05 eV. One came out 0.09 eV higher, and one 0.74 lower, which lowers its level by about a third of r²SCAN's gap. The following tests are of the same methods in amorphous In–Ga–Zn oxides. At 34 sites r²SCAN's search was repeated with twice the effort and another seed. Of their 60 forms, 49 kept their energy within 0.05 eV. Seven came out lower, by up to 0.4 eV (about 30% of r²SCAN's gap), and four higher, by up to 0.75. Forms in five compositions were relaxed again in cells eight times as large, in r²SCAN at the lower cutoff and with no new search. Some bare vacancies then gave their electrons to the band, and fell by 0.4 to 1.5 eV (30% of r²SCAN's gap or more), so the small cell can hold forms that a film wouldn't. They were all three neutral ones whose filled level lay within 0.3 eV of the conduction edge, three of 13 from there to 0.7, and seven of nine at +1 within 0.6, but none of 13 deeper forms. With electrons kept at the defect, 39 levels moved by 0.05 eV (root mean square; 4% of that gap), and 81 formation energies by 0.06, but 20 others, in which more than five atoms move over 0.5 Å, by 0.18 (15%). Those tests were made before the hydroxyl was searched at −1. With about twice the starts its energy stayed within 0.05 eV at 17 of 24 sites, fell at six, by up to 0.3 eV (about 25% of r²SCAN's gap), and rose at one, by 0.4. A site then also starts from the whole cell's other minima, which lowered about one in eight, by a median of 0.3 eV and up to 1.2. Others may be missed by as much. In cells eight times as large, 20 forms with two electrons trapped beside one H were relaxed again too. Five of the nine whose filled level lay over r²SCAN's conduction edge or within 0.3 eV of it gave them to the band, but none of 11 deeper ones. With their electrons kept, their levels moved by 0.05 eV (root mean square; 3% of r²SCAN's gap). With the hydroxyl, 13 r²SCAN levels differed in VASP by 0.02 eV (2% of the gap), and 11 lay on average 0.57 eV over the RPA's, HSE06's 0.36 over, DD-PBE0's 0.04 under and HISS's 0.06 over (19, 12, 1 and 2% of G₀W₀'s gap). The correction for images puts its whole charge at the H, which by a model of two point charges lowers its level by about 0.02 eV.", "lab_check": "Nothing that this method gives for defects in this film has been checked against measurements. Against six measured amorphous oxides with Sn or Mg, HSE06's gaps were on average 31% too narrow, and HISS's and DD-PBE0's 12 and 15% off (root mean squares). What follows is of the same method in oxides of In, Ga and Zn alone. We found no measured thermodynamic level or formation energy of this defect in an amorphous film, so those and their trends with composition are unchecked. r²SCAN and HSE06 make H a shallow donor in crystalline ZnO, In₂O₃ and β-Ga₂O₃, as H or muonium is observed to be, while DD-PBE0 and HISS put its (+1/−1) level 0.3 eV under β-Ga₂O₃'s conduction edge. In dense amorphous InGaZnO₄ each method makes the lowest H⁺ stabler than the lowest H⁻ up to the conduction edge, in all eight cells, and in HSE06 no neutral atom was stable at any of 58 sites, as measured carriers and muons imply. A hydroxyl beside two trapped electrons, which was searched after that check, is stabler than the cell's lowest H⁺ at the edge in one of them in DD-PBE0 and HISS, and in none in r²SCAN or HSE06. With no bar set, H⁻'s filled level there (at the 50 or so sites where it stood out from the valence band) was on average 27% shallower in HSE06 than a measured state that grows with H but may be OH's, and 3 to 6% deeper in HISS and DD-PBE0. Five of hydrogen's harmonic wavenumbers in crystalline ZnO and In₂O₃ were 5.3% from measured ones in r²SCAN (root mean square, with the stretches' anharmonicity taken out), which just misses our bar of 5%. HSE06's gap of amorphous InGaZnO₄ is 21% under measured ones, and DD-PBE0's and HISS's are 8 to 9% over.", "cell": {"atoms": "In50 Sb10 O100", "side_Å": 12.83, "film's_density_g/cm³": 6.74}, "site": "cell 2, site 114, an O that was chosen at random, apart from its cell's others", "cell's_gap_eV": {"r²SCAN": 1.15, "HSE06": 2.13, "DD-PBE0": 2.82, "HISS": 3.11, "HSE06, relaxed": 2.22}, "calculated_static_permittivity_in_the_correction": 16.4, "charges": [{"charge": "+1", "starting_structures": "60, of which 3 went to another place or bonding", "hydrogen_is": "a hydroxyl", "hydrogen": [{"nearest_O_Å": 0.987, "next_O_Å": 1.77, "between_those_O_Å": 2.73, "nearest_O's_metals": "Sb at 2.05 Å (6 O), In at 2.44 Å (6 O)", "Bader_charge_e": 0.61}], "from_the_chosen_site_Å": 2.43, "film's_change": {"furthest_move": "Sb by 0.29 Å"}, "atoms_within_3.5_Å_xyz": "H 0.00 0.00 0.00; O 0.15 -0.24 -0.94; O -0.15 0.87 1.54; Sb -1.68 -0.90 -1.57; O -2.08 -1.36 0.30; In 0.88 2.50 0.60; O -2.42 0.94 -1.27; In 2.30 0.46 -1.87; In -2.16 0.19 2.22; In 2.23 -2.13 0.70; O 3.29 -0.40 -0.22; O 1.97 2.44 -1.19; O 2.18 -0.90 2.42; Sb 1.10 0.63 3.17; O 1.64 -2.82 -1.20; O 2.27 1.72 1.99", "H's_wavenumbers_cm⁻¹": [3297, 1214, 765], "formation_energy_eV": {"r²SCAN": -1.6, "HSE06": -1.55, "DD-PBE0": -1.25, "HISS": -1.25, "HSE06, relaxed": -1.49}, "of_which_the_images'_correction_in_r²SCAN_eV": 0.09, "to_add_for_a_free_energy_eV": {"for its H, against 0.05 bar of H₂": {"100 °C": 0.44, "250 °C": 0.57}}}, {"charge": "0", "searched_without": "any start from the hydroxyl beside trapped electrons, which with one electron may be a form too, and the lowest", "starting_structures": "2, of which 2 gave electrons to the conduction band", "no_form": "r²SCAN found none here, and the hybrids weren't tried."}, {"charge": "−1", "searched_as": "H⁻ on metal", "starting_structures": "45, of which 5 went to another place or bonding and 18 gave electrons to the conduction band", "hydrogen_is": "H on metal", "hydrogen": [{"nearest_O_Å": 2.403, "its_metals": "In at 1.79 Å (6 O), In at 2.33 Å (5 O)", "Bader_charge_e": -0.4}], "from_the_chosen_site_Å": 3.08, "film's_change": {"furthest_move": "O by 1.36 Å", "move_over_0.5_Å": "3 O", "bonds_broken": "2 In–O", "bonds_made": "2 In–O"}, "atoms_within_3.5_Å_xyz": "H 0.00 0.00 0.00; In 0.63 -1.36 0.99; In -0.74 1.93 1.07; O -1.24 1.79 -1.02; O 0.63 0.86 2.27; O 0.25 -0.65 -2.48; O -2.30 -1.47 0.01; O 2.59 -0.59 0.66; O -0.97 -1.18 2.49; O 0.50 -2.87 -0.83; In 0.51 1.50 -2.59; O -2.75 0.84 1.23; In -3.03 0.48 -0.96; O 2.17 2.18 -1.50", "H's_wavenumbers_cm⁻¹": [1548, 732, 619], "highest_filled_Kohn–Sham_level_with_over_8%_on_H,_where_near_or_over_the_valence_edge_eV": {"r²SCAN": -0.62, "HSE06": -1.34, "DD-PBE0": -2.02, "HISS": -2.07, "HSE06, relaxed": -1.43}, "formation_energy_eV": {"r²SCAN": 1.78, "HSE06": 1.58, "DD-PBE0": 1.27, "HISS": 1.08, "HSE06, relaxed": 1.53}, "of_which_the_images'_correction_in_r²SCAN_eV": 0.07, "to_add_for_a_free_energy_eV": {"for its H, against 0.05 bar of H₂": {"100 °C": 0.29}}}, {"charge": "−1", "searched_as": "a hydroxyl beside two trapped electrons", "starting_structures": "104, of which 5 went to another place or bonding, 69 gave electrons to the conduction band and 8 trapped their charge elsewhere in the film", "hydrogen_is": "a hydroxyl", "hydrogen": [{"nearest_O_Å": 1.011, "next_O_Å": 1.59, "between_those_O_Å": 2.58, "nearest_O's_metals": "In at 2.15 Å (5 O), In at 2.16 Å (6 O)", "Bader_charge_e": 0.62}], "trapped_electrons": {"of_the_highest_filled_level": "Sb with 5 O has 25% (and gains 0.97 e)"}, "from_the_chosen_site_Å": 2.37, "film's_change": {"furthest_move": "O by 0.71 Å", "move_over_0.5_Å": "3 O", "bonds_broken": "2 In–O and 2 Sb–O"}, "atoms_within_3.5_Å_xyz": "H 0.00 0.00 0.00; O -0.26 0.64 0.74; O 0.56 -0.65 -1.34; In 1.17 2.13 0.17; O -1.76 -1.86 -0.16; Sb -1.17 -1.32 -1.97; In -1.89 -0.14 1.92; O -2.03 0.47 -1.75; O 2.48 1.18 1.43; Sb 1.51 0.13 2.85; In 2.52 0.03 -2.21; O 2.29 2.04 -1.61", "H's_wavenumbers_cm⁻¹": [2816, 1293, 924], "trapped_electrons'_Kohn–Sham_level_eV": {"r²SCAN": 0.05, "HSE06": -0.49, "DD-PBE0": -1.14, "HISS": -1.04, "HSE06, relaxed": -0.76}, "formation_energy_eV": {"r²SCAN": 0.25, "HSE06": -0.06, "DD-PBE0": -0.36, "HISS": -0.49, "HSE06, relaxed": -0.13}, "of_which_the_images'_correction_in_r²SCAN_eV": 0.06, "to_add_for_a_free_energy_eV": {"for its H, against 0.05 bar of H₂": {"100 °C": 0.43}}, "relaxed_at_+1,_in_r²SCAN_at_the_lower_cutoff": {"over_the_form_given_at_+1_eV": 0.0, "film's_furthest_atom_from_its_first_place_Å": 0.29}}], "level_(+1/−1)_from_the_conduction_edge_eV": {"r²SCAN": 0.92, "HSE06": 0.74, "DD-PBE0": 0.44, "HISS": 0.38, "HSE06, relaxed": 0.68}, "that_level_with_each_form_at_−1_eV": {"searched as H⁻ on metal": {"r²SCAN": 1.69, "HSE06": 1.56, "DD-PBE0": 1.26, "HISS": 1.16, "HSE06, relaxed": 1.51}, "searched as a hydroxyl beside two trapped electrons": {"r²SCAN": 0.92, "HSE06": 0.74, "DD-PBE0": 0.44, "HISS": 0.38, "HSE06, relaxed": 0.68}}, "stable_charge_at_the_conduction_edge,_before_any_hop": {"r²SCAN": "+1", "HSE06": "+1", "DD-PBE0": "+1", "HISS": "+1", "HSE06, relaxed": "+1"}, "those_methods_agree_on_it": true, "notes": ["In the second form at −1, in r²SCAN, the highest filled level lies over the conduction edge or within 0.3 eV of it, so in a larger cell the band may take its electrons."], "note_on_the_runs": "A run of rough relaxations has up to four, with the time of all and the steps of the longest.", "run_times": ["rough r²SCAN relaxations of a search, in our DFT code, 62 runs (160 to 161 atoms): 55 to 1,526 s each on 4 vCPUs (AMD EPYC, AMD EPYC 9755, Intel Xeon).", "relaxations with a learned potential, and not DFT, 2 runs (161 atoms): 6 to 7 s each on one shared H100.", "r²SCAN relaxation and single point, in our DFT code, 5 runs (160 to 161 atoms): 161 to 248 s each on 8 vCPUs (AMD EPYC, Intel Xeon).", "single points in HSE06, DD-PBE0, HISS, with the search for lower states, in our DFT code, 3 runs (160 to 161 atoms): 793 to 1,208 s each on 16 vCPUs (AMD EPYC, Intel Xeon).", "HSE06 relaxation and single point, in our DFT code, 3 runs (160 to 161 atoms): 484 to 616 s each on 16 vCPUs (AMD EPYC, Intel Xeon).", "r²SCAN force constants by finite differences, in our DFT code, 3 runs (161 atoms): 249 to 426 s each on 8 vCPUs (AMD EPYC, Intel Xeon).", "the molecule H₂ in each method, in our DFT code (2 atoms): 65 s on one H200.", "single points in HSE06, DD-PBE0, HISS, with the search for lower states, in our DFT code (161 atoms): 41 s on one H100.", "HSE06 relaxation and single point, in our DFT code (161 atoms): 24 s on one H100.", "single points in r²SCAN, HSE06, DD-PBE0, HISS, with the search for lower states, in our DFT code (160 atoms): 3,485 s on 32 vCPUs (Intel Xeon).", "single points in HSE06, with the search for lower states, in our DFT code (160 atoms): 36 s on one H100."]}